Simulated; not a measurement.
{"formula": "CdGeAs2", "space_group": "I-42d", "property": "Pockels effect", "method": {"name": "r²SCAN perturbation theory for χ⁽²⁾, the Raman tensors and the Born charges, and r²SCAN+rVV10 finite displacements for the vibrations at Γ, in a clamped cell at 0 K and at low optical frequency", "program": "The DFT code, with our own scripts for combining those by Veithen, Gonze and Ghosez's formula", "known_error": "The error of these figures isn't known, since our tests against measurement counted no such run."}, "caution": "Some of these results are doubtful; see the notes after them.", "structure": {"cell": {"a": 5.956, "c": 11.243}, "sites": [["Cd", "4a", 0, 0, 0], ["Ge", "4b", 0, 0, 0.5], ["As", "8d", 0.2784, 0.25, 0.125]], "relaxed_in": "r²SCAN+rVV10", "starting_structure": "a calculated one from the Materials Project"}, "values": {"largest_r_pm_per_V": null, "largest_n3r_pm_per_V": null, "largest_n3r_over_the_permittivity_along_the_field_pm_per_V": null}, "ground_state": {"method": "r²SCAN+rVV10", "program": "dft", "energy_above_hull_meV_per_atom": 0, "magnetic_order": "none"}, "notes_on_the_results": {"notes": ["This run failed a check, so its figures are only in these notes, as calculated, and aren't given as values. In r²SCAN+rVV10 the gap is only 0.16 eV, which is too small for us to rely on a response of third order. In r²SCAN+rVV10 the least direct gap is only 0.16 eV, which is too small for us to rely on a response of third order. The program's own bound on the numerical error of its third-order response, in r²SCAN, stayed over a quarter of the largest entry on the meshes that were tried. In r²SCAN+rVV10 the least direct gap is only 0.16 eV, which is too small for us to rely on the response to a field. The response to a field didn't converge with the k-points. The DFT code puts the error of ε∞ at 23.", "The electrons' response keeps r²SCAN's own gap, which is about 0.2 eV on its k-mesh, though a mesh can miss the band edges. The cell is clamped, as above its acoustic resonances, so the part that a piezoelectric strain adds is left out.", "r in pm/V, with its electrons' and its ions' parts in brackets, and x, y and z along a, b and c: r₆₃ = −5.82 (−6.53, +0.70), r₄₁ = −5.71 (−6.41, +0.70), and symmetry gives the rest.", "The largest coefficient for any polarisation of the light and direction of the field is 6.64 pm/V, for light polarised at θ = 55° from z and φ = 45° from x, and a field at θ = 54° from z and φ = 45° from x. The clamped permittivity along that field is 16.9.", "Of that coefficient, taken as positive, the electrons give +7.45 pm/V and the ions −0.81. The ions' largest parts come from the vibrations at 267 cm⁻¹ (−0.31 pm/V, with its kinetic energy 53% on Ge and 46% on As), 266 cm⁻¹ (−0.22 pm/V, with 56% on As and 44% on Ge) and 202 cm⁻¹ (−0.21 pm/V, with 73% on As and 23% on Cd).", "The electrons' refractive index n at low frequency is 3.715 for light polarised across c and 3.748 along it. A field E changes the refractive index n by −n³rE/2.", "The product n³r reaches 343 pm/V, for about the same light and field as r.", "The ratio of n³r to the clamped permittivity along the field reaches 20.4 pm/V, for about the same light and field as r.", "The k-points, the basis and the real-space grids leave an error of up to about 435% of the largest entry of χ⁽²⁾ or of the Raman tensors. That is the program's own bound, whose part from the k-points was 2 to 25 times the true error in our tests.", "The remaining notes are on the crystal's structure and ground state.", "In r²SCAN+rVV10, a gap as narrow as this crystal's is often half the real one, or less."]}, "run_times": {"this_property": ["r²SCAN DFPT Raman tensors and χ⁽²⁾ with their ground state, 2 runs (8 atoms): 16 min (4×4×4 k-mesh, 6×6×6 k-mesh for the field's response in a reduced basis) and 49 min (5×5×5 k-mesh, 640-point k-mesh for the field's response in a reduced basis) on 16 vCPUs (AMD EPYC).", "r²SCAN+rVV10 finite-difference Γ-point phonons with their ground state (8 atoms, 200 k-points): 2.0 min on 16 vCPUs (AMD EPYC).", "r²SCAN DFPT permittivity and Born charges with their ground state (8 atoms, 200 k-points, 800-point k-mesh for the field's response in a reduced basis): 3.2 min on 16 vCPUs (AMD EPYC).", "r²SCAN DFPT permittivity and Born charges with their ground state (8 atoms, 800 k-points, 1,920-point k-mesh for the field's response in a reduced basis): 15 min on 32 vCPUs (Intel Xeon).", "Together these used 26 vCPU-hours."]}}